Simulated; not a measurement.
{"formula": "La3Al3Ge2", "space_group": "Cmcm", "property": "orbital make-up of the electronic states", "method": {"name": "r²SCAN, with Löwdin's projections of the states", "program": "our DFT code", "known_error": "In our tests on 61 crystals, our DFT code and VASP agreed within 0.05 eV on a centre and 1 point on a share nine times in ten, but another choice of orbitals often changes a share by 10 to 60% of itself, and typically moves a centre by 0.1 eV, or by 0.3 for an early metal's d and 0.7 for a metal's p."}, "notes": ["Our DFT code projects the states on free atoms' orbitals, made orthogonal by Löwdin's method, and our own script averages over energy, so counts and shares are approximate.", "A shell's centre is the mean energy of the middle 80% of its filled states, over all its element's atoms, and its marks are the means around their 10% and 90% points. Its count includes its share of the bonds, so a formally empty shell has one too.", "Energies are from the Fermi level, and states are counted down to −12 eV, or −17 for La 5d, Al 3p, Ge 4s and Ge 4p. A shell may have gaps between its marks, so its centre is a mean and needn't be a level. Weight in a distant band can pull a mark far out, and the centre too.", "Densities of states are of both spins, and are converged to about 5%, except beside narrow peaks and in dips. Those at the Fermi level are averaged over about 0.1 eV, so beside a steep edge they take in its tail.", "The rest of the states lies in shells that aren't named, such as most elements' outer s, or in no orbital, as between the atoms. Most metals' empty p shells aren't projected on, so their neighbours' counts and shares take in part of that weight.", "The d shell of La is wide enough to take in part of the neighbours' states, so its weight in the filled states and at the Fermi level can be too high.", "The f shell of La is empty in the free atom, so its count is mixed in from other states, and its weight in the filled states and at the Fermi level depends much on the projection."], "values": {"filled_shells": {"La 5d": {"electrons_per_atom": 2.2, "centre_eV": -1.82, "lower_mark_eV": -6.2, "upper_mark_eV": -0.3}, "La 4f": {"electrons_per_atom": 0.1, "centre_eV": -1.69, "lower_mark_eV": -4.9, "upper_mark_eV": -0.2}, "Al 3p": {"electrons_per_atom": 2.0, "centre_eV": -2.49, "lower_mark_eV": -7.4, "upper_mark_eV": -0.7}, "Ge 4s": {"electrons_per_atom": 1.2, "centre_eV": -9.05, "lower_mark_eV": -9.8, "upper_mark_eV": -5.4}, "Ge 4p": {"electrons_per_atom": 2.9, "centre_eV": -2.84, "lower_mark_eV": -5.6, "upper_mark_eV": -1.4}}, "states_at_the_fermi_level_per_eV_per_atom": 0.57, "mean_states_per_eV_per_atom_in_ranges_from_the_fermi_level": {"−1.5 to 0 eV": 0.52, "−0.3 to 0 eV": 0.46, "0 to 0.3 eV": 0.53, "0 to 1.5 eV": 0.63}, "shares_at_the_fermi_level_percent": {"La 5d": 60, "Al 3p": 18, "Ge 4p": 7, "La 4f": 6, "Ge 4s": 1, "the rest": 7}, "states_at_the_fermi_level_per_eV_per_atom_of_its_element": {"La 5d": 0.91, "La 4f": 0.089, "Al 3p": 0.28, "Ge 4s": 0.032, "Ge 4p": 0.16}}, "structure": {"cell": {"a": 4.206, "b": 11.803, "c": 16.437}, "sites": [["La", "4c", 0, 0.0551, 0.25], ["La", "8f", 0, 0.3492, 0.0898], ["Al", "4c", 0, 0.7828, 0.25], ["Al", "8f", 0, 0.0648, 0.0595], ["Ge", "8f", 0, 0.3556, 0.6203]], "relaxed_in": "r²SCAN", "starting_structure": "a calculated one from the Alexandria database"}, "ground_state": {"method": "r²SCAN", "program": "our DFT code", "energy_above_hull_meV_per_atom": 68, "magnetic_order": "none"}, "notes_on_the_results": {"notes": ["Within 1.5 eV of the Fermi level the density of states, per eV and atom and averaged over about 0.1 eV, is highest (0.99) at the upper end of that range. Within 1.5 eV of the Fermi level it is lowest (0.35) at −1.35 eV."]}, "run_times": {"this_property": ["Our DFT code, r²SCAN single point with density of states (16 atoms, 243 k-points, 1,156-point k-mesh for the density of states): 72 s on 16 vCPUs (AMD EPYC)."]}}